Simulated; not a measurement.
{"formula": "Sc11Ir4Sn9", "space_group": "Cmmm", "property": "Mössbauer parameters", "of": {"nucleus": "193Ir"}, "method": {"name": "r²SCAN", "program": "dft", "known_error": "These runs use the DFT code's usual PAW data, as the ground state did."}, "notes": ["The hyperfine field rests on the calculated magnetic order, leaves out its orbital and dipolar parts, which can be as large, and isn't given as a value. It has hardly been tested at this nucleus, and may be several times off.", "Spin–orbit coupling is left out, which can move the gradients at and beside Ir and Sn. In our tests it moved some heavy elements' by next to nothing, and Bi's in Bi₂Se₃ by over half.", "The gradients are those of the magnetic state, whose order, uneven filling of the orbitals or slight distortion can give a site a gradient or an asymmetry that the structure's symmetry forbids.", "The remaining notes are on the crystal's structure and ground state.", "r²SCAN can give a metal moments that are too large, or that the real one lacks, and can choose the wrong order."], "caution": "The crystal's structure or ground state is in some doubt; see the notes after the results.", "values": {"sites": {"Ir": {"isomer_shift_mm_per_s": 1.14, "quadrupole_splitting_mm_per_s": 3.96, "Vzz_1e21_V_per_m2": 24.7, "asymmetry": 0.5, "Vzz_axis": "along c", "contact_hyperfine_field_T": null}}}, "structure": {"cell": {"a": 13.94, "b": 21.069, "c": 3.397}, "sites": [["Sc", "2a", 0, 0, 0], ["Sc", "4g", 0.3137, 0, 0], ["Sc", "4i", 0, 0.1553, 0], ["Sc", "4i", 0, 0.3763, 0], ["Sc", "8p", 0.2413, 0.1721, 0], ["Ir", "8q", 0.1562, 0.3967, 0.5], ["Sn", "2c", 0.5, 0, 0.5], ["Sn", "8q", 0.108, 0.2626, 0.5], ["Sn", "8q", 0.1451, 0.0736, 0.5]], "relaxed_in": "r²SCAN", "starting_structure": "a calculated one from the Alexandria database"}, "ground_state": {"method": "r²SCAN", "program": "dft", "energy_above_hull_meV_per_atom": 42, "magnetic_order": "antiferromagnetic", "kind_of_order_is_decided_in_this_method": false}, "notes_on_the_results": {"notes": ["The parameters are for atoms at rest. Velocities are for the γ ray of 73 keV. The splitting has the sign of eQVzz, for the ground level's tabulated quadrupole moment Q of +751 mb (Stone, IAEA, INDC(NDS)-0833, 2021).", "At Ir, a coarser mesh of k-points changes the quadrupole splitting by 0.19 mm/s.", "At Ir the calculation gives a contact hyperfine field of size 1.0 T.", "By Löwdin's projections in the DFT code, Ir's d orbitals hold 8.17 electrons, and dxy + dx²−y² − (dxz + dyz)/2 − dz² is +0.03, with z along the axis of Vzz. These counts move charge from anions to cations, so they compare only between sites with like neighbours, and to about 0.03 electron. A positive imbalance makes Vzz more positive, but uneven p orbitals, which aren't counted, often outweigh it.", "The isomer shift is against Ir metal, from the density at the nucleus by a straight line that is fitted to the measured shifts of 7 sites. So few sites make the known error itself unsure, and five of them are complex ions, which we calculated in salts of our own choice.", "The remaining notes are on the crystal's structure and ground state.", "The magnetic order is undecided, since the lowest states are too close to rank with confidence."]}, "run_times": {"this_property": ["r²SCAN single point with electric field gradients (48 atoms, 108 k-points, spin-polarised): 2.3 min on 16 vCPUs (AMD EPYC).", "r²SCAN single point with electric field gradients on a coarser k-mesh as a check (48 atoms, 48 k-points, spin-polarised): 3.2 min on 16 vCPUs (Intel Xeon).", "r²SCAN single point (48 atoms, 96 k-points, spin-polarised): 3.1 min on 16 vCPUs (AMD EPYC).", "Together these used 2.3 vCPU-hours."]}}